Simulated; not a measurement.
{"formula": "FePO4", "space_group": "P2_1/c", "property": "magnetic ground state among collinear orders", "method": {"name": "r²SCAN+U (U = 2.5 eV on Fe)", "program": "dft", "known_error": "On oxides and halides with a U in our tests, it told rightly whether a magnet has a net moment or is an antiferromagnet in 158 of 184, missed measured ordered moments by 0.3 μB on average, and gave an order to 10 of 11 that really have none. Its competing phases and elements may have used one too. Put on one zero, their energies agreed within 0.13 meV per atom in nine of ten, but about one magnetic run in fifty ended in another state."}, "notes": ["The moments are spins alone, and a site's is that within a sphere whose radius is about 0.4 of its atom's shortest bond.", "A label such as O1 counts that element's sites, in the structure's order.", "A real form can lie above another if it is made at high pressure or temperature. DFT can also misrank two forms, as r²SCAN puts rutile above anatase, and hcp Co above bcc.", "In our tests on oxides, the gap in r²SCAN with a U missed measured ones by 0.5 eV on average, and was about as often too wide as too narrow."], "caution": "Some of these results are doubtful; see the notes after them.", "structure": {"cell": {"a": 5.546, "b": 7.476, "c": 9.274, "beta": 120.07}, "sites": [["Fe", "4e", 0.1715, 0.1919, 0.0603], ["P", "4e", 0.1852, 0.5435, 0.2715], ["O", "4e", 0.0138, 0.1395, 0.3891], ["O", "4e", 0.0462, 0.5253, 0.3829], ["O", "4e", 0.2455, 0.145, 0.737], ["O", "4e", 0.4527, 0.6505, 0.3716]], "relaxed_in": "r²SCAN+U (U = 2.5 eV on Fe)", "starting_structure": "a measured one from the Crystallography Open Database"}, "values": {"magnetic_order": "antiferromagnetic", "kind_of_order_is_decided_in_this_method": true, "net_moment_μB_per_formula_unit": 0.0, "site_moments_μB": {"Fe": [3.9, -3.9], "O1": [0.09, -0.09], "O3": [0.09, -0.09], "O4": [0.1, -0.1]}, "list_of_orders": [{"order": "the ground state's order (spins opposed in all of the Fe–Fe pairs at 3.30 Å, none at 4.73 Å, none at 5.18 Å and all at 5.21 Å)", "energy_meV_per_magnetic_atom": -28}, {"order": "spins opposed in all of the Fe–Fe pairs at 3.30 Å, none at 4.73 Å, all at 5.18 Å and none at 5.21 Å", "energy_meV_per_magnetic_atom": -28}, {"order": "spins opposed in all of the Fe–Fe pairs at 3.30 Å, all at 4.73 Å, 1/3 at 5.18 Å and all at 5.21 Å", "energy_meV_per_magnetic_atom": -18.5}, {"order": "spins opposed in all of the Fe–Fe pairs at 3.30 Å, all at 4.73 Å, 2/3 at 5.18 Å and none at 5.21 Å", "energy_meV_per_magnetic_atom": -18.4}, {"order": "parallel spins", "energy_meV_per_magnetic_atom": 0}]}, "ground_state": {"method": "r²SCAN+U", "program": "dft", "energy_above_hull_meV_per_atom": 11}, "notes_on_the_results": {"notes": ["By their coarse meshes of k-points, the list's energies can be several meV off.", "The crystal lies 11 meV per atom above another structure of this formula, one from the Materials Project in space group P-1.", "Spins are opposed in all of the Fe–Fe pairs at 3.31 Å and in none at 4.72 Å. The spins form (100) layers 1.6 to 3.2 Å apart, two up and two down.", "This is the lowest state found from 14 collinear starts. The list's distances and energies, per Fe, are from rougher runs with fewer k-points, on the structure relaxed from parallel spins. With the two compared states relaxed and with the full k-points, this state lies 29 meV per Fe below parallel spins. The list leaves out further states, from −17.7 up."]}}